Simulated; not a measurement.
{"formula": "InSb", "space_group": "P6_3mc", "property": "vacancy", "of": {"defect": "In vacancy", "charge": 0}, "method": {"name": "r²SCAN+rVV10 supercell, relaxed in a fixed cell", "program": "dft", "known_error": "In 25 pure metals the vacancy's energy was 0.3 eV from the measured one on average and up to 1.1 eV off, and five vacancies other than O's in compounds with a gap were 0.2 to 1.1 eV too low; no alloy or metallic compound was checked, and of magnetic compounds only two oxides, whose O vacancies were 0.3 and 0.9 eV too high."}, "notes": ["It is in a supercell of 72 atoms that repeats every 13.8 Å.", "In the compound the chemical potential of In is at most its element's, and wherever it is lower, the vacancy costs less by as much.", "The search can miss a lower form, in which a neighbouring anion moves into the empty site. Our studies of charges, which also began from that form, put 8 of 47 such vacancies 0.3 to 1.2 eV lower when neutral.", "This functional tends to spread holes that may really be localised, with a distortion and a deep level, and no starting structure was made to localise a single one.", "Only the neutral defect was calculated, though in a crystal with a gap a charged one may cost less.", "The values leave out spin–orbit coupling.", "The remaining notes are on the crystal's structure and ground state.", "A real form can lie above another if it is made at high pressure or temperature. DFT can also misrank two forms, as r²SCAN puts rutile above anatase, and hcp Co above bcc.", "With spin–orbit coupling a gap in r²SCAN+rVV10 is usually too narrow, so it needn't be nearer the real one than the gap without."], "caution": "Some of these results are doubtful; see the notes after them.", "values": {"formation_energy_with_its_atom_put_in_its_element_eV": 2.23, "the_same_with_no_atom_moved_eV": 3.07, "element_as": "fcc In (space group Fm-3m)", "change_of_net_moment_muB": null}, "structure": {"cell": {"a": 4.597, "c": 7.575}, "sites": [["In", "2b", "1/3", "2/3", 0], ["Sb", "2b", "1/3", "2/3", 0.3737]], "relaxed_in": "r²SCAN+rVV10", "starting_structure": "a calculated one from the Materials Project"}, "ground_state": {"method": "r²SCAN+rVV10", "program": "dft", "energy_above_hull_meV_per_atom": 9, "magnetic_order": "none"}, "notes_on_the_results": {"notes": ["Relaxing moves the nearest atoms: 4 Sb by 0.41 Å inwards on average.", "It has no moment in this cell, where both spins share an odd number of electrons equally, though a lone vacancy would have at least one unpaired. The crystal's gap in r²SCAN+rVV10 is 0.13 eV, and the vacancy leaves 3.0 holes in the valence band or near it. Electrons or holes crowd the band of so small a cell, and an estimate of that, 0.33 eV, has been taken off the energy. Even so, the vacancy's energy can lie 0.5 eV from a lone one's.", "A learned potential (PET-OMat) gave DFT its first guess, and found no other low minimum by pushing the atoms around this vacancy. From the undistorted crystal, DFT reached the same energy. Two further starting structures for DFT had a new bond between two of the vacancy's anions. Those gave no clearly lower form.", "The remaining notes are on the crystal's structure and ground state.", "The crystal lies 9 meV per atom above another structure of this formula, a measured one (COD 9008853) in space group F-43m.", "In r²SCAN+rVV10, a gap as narrow as this crystal's is often half the real one, or less."]}, "run_times": {"this_property": ["The learned potential PET-OMat, relaxations of a supercell with a vacancy (71 atoms, 1 defect position): 42 s on 16 vCPUs (AMD EPYC).", "r²SCAN+rVV10 relaxation in a fixed cell, 5 runs (2×2×2 k-mesh): from 56 s (71 atoms, 6 steps) to 2.0 min (71 atoms, 8 steps) on 16 vCPUs, summing to 7.1 min.", "r²SCAN+rVV10 single point, 10 runs (71 atoms): from 38 s (2×2×2 k-mesh) to 1.8 min (2×2×2 k-mesh, spin-polarised) on 16 vCPUs (AMD EPYC), summing to 14 min.", "r²SCAN+rVV10 single point, 2 runs (4 atoms): 6 s (144 k-points) and 8 s (486 k-points) on 4 vCPUs (AMD EPYC).", "Together these used 5.9 vCPU-hours.", "Its runs, timed or not, include those on the perfect crystal, but not any shared ones behind its element's energy."]}}